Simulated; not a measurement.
{"formula": "MgBe2Se3", "space_group": "Cc", "property": "piezoelectric response", "method": {"name": "r²SCAN, from the Berry phases and stresses of strained cells, the Born charges and the vibrations at Γ, at 0 K", "program": "dft", "known_error": "In our tests of r²SCAN on three crystals like wurtzite, d₃₃ was 2 to 20% from the measured one, and a soft crystal's coefficients, or those whose electrons' and atoms' parts largely cancel, can be much further off."}, "notes": ["The coefficients are the independent ones of one domain, in Voigt's notation, with x along a and y in the plane of a and b. e is for a held strain, and d for a free crystal.", "The remaining notes are on the crystal's structure and ground state.", "The gap in r²SCAN is typically 20 to 30% too narrow, by our tests."], "caution": "Some of these results are doubtful; see the notes after them.", "values": {"largest_longitudinal_e_C_per_m2": 0.08, "largest_longitudinal_d_pC_per_N": 1.1, "largest_shear_d_pC_per_N": 1.8, "size_of_hydrostatic_d_pC_per_N": 0.4, "largest_longitudinal_g_mV_m_per_N": 16.0, "largest_thickness_coupling_k2_percent": 0.1, "largest_shear_thickness_coupling_k2_percent": 0.1, "largest_clamped_film_e31f_C_per_m2": 0.08, "largest_harvesting_figure_GPa": 0.1, "e_C_per_m2": {"e11": -0.02, "e12": -0.05, "e13": 0.03, "e15": -0.03, "e24": -0.05, "e26": -0.01, "e31": -0.05, "e32": -0.02, "e33": -0.02, "e35": -0.04}, "d_pC_per_N": {"d11": 0.1, "d12": -0.6, "d13": 0.5, "d15": -1.3, "d24": -1.6, "d26": -0.7, "d31": -0.1, "d32": -0.2, "d33": 0.0, "d35": -1.5}, "elastic_constants_GPa": {"C11": 123, "C12": 46.9, "C13": 33.3, "C22": 125, "C23": 37.6, "C33": 122, "C44": 35.1, "C55": 29.6, "C66": 38.8, "C15": 12.2, "C25": -9.4, "C35": -0.5, "C46": -10.7}}, "structure": {"cell": {"a": 6.624, "b": 11.589, "c": 6.565, "beta": 108.44}, "sites": [["Mg", "4a", 0, 0.0877, 0], ["Be", "4a", 0.0024, 0.4167, 0.9946], ["Be", "4a", 0.4961, 0.2431, 0.9937], ["Se", "4a", 0.3549, 0.3986, 0.0964], ["Se", "4a", 0.3594, 0.2315, 0.6274], ["Se", "4a", 0.4054, 0.0803, 0.1305]], "relaxed_in": "r²SCAN", "starting_structure": "a calculated one from the Alexandria database"}, "ground_state": {"method": "r²SCAN", "program": "dft", "energy_above_hull_meV_per_atom": 51, "magnetic_order": "none"}, "notes_on_the_results": {"notes": ["The longitudinal e is largest in size along (x, y, z) = (0.65, 0.49, 0.59), at −0.08 C/m². Of that, −0.16 comes from the electrons with the atoms held, and +0.08 from the atoms' shifts, to which the vibration at 462 cm⁻¹ (92% Be, by kinetic energy) gives +0.06.", "A plate's most nearly longitudinal thickness vibration has a coupling k² of up to 0.1%, with the plate's normal along (x, y, z) = (0.55, 0.59, 0.59). Along it, the static permittivity with the cell held is 7.8, and the stiffness against stretching is 104 GPa. A shear thickness vibration's k² is up to 0.1%, with the normal along (x, y, z) = (0.24, 0.00, 0.97). Its motion is along (x, y, z) = (0.98, 0.00, −0.18), with an e of 0.06 C/m² in size and a stiffness at zero field of 37.8 GPa. The static permittivity along that normal is 7.9.", "In a film that its substrate holds in the plane, the transverse coefficient e₃₁,f, which is the charge on its faces for a stretch in the plane, is up to 0.08 C/m² in size, with the film's normal along (x, y, z) = (0.74, 0.51, 0.44). With that normal, e₃₁,f is +0.08 C/m² for a stretch along (x, y, z) = (−0.40, −0.20, 0.90), against −0.01 for one across that. Of the +0.08, +0.43 comes from the electrons with the atoms held, and −0.35 from the atoms' shifts. The harvesting figure e₃₁,f²/ε is up to 0.1 GPa, with the normal along (x, y, z) = (0.73, 0.52, 0.44), where the film's relative permittivity is 7.8.", "In size, the largest longitudinal d is 1.1 pC/N, along (x, y, z) = (0.50, 0.68, 0.54). The largest voltage coefficient g of a plate with electrodes on its faces, which is d over the free crystal's permittivity, both along its normal, is 16.0 mV m/N, along (x, y, z) = (0.49, 0.69, 0.53). The largest shear coefficient of any cut is 1.8 pC/N in size, with the field along b, and the shear in a plane that contains the field. The hydrostatic coefficient, which is the polarisation that an equal pressure on all sides gives, is 0.4 pC/N in size.", "No total e here reaches 0.1 C/m², and two programs' values can differ by 0.02 C/m², so e and the figures that follow from it are rough."]}, "run_times": {"this_property": ["r²SCAN DFPT Γ-point phonons, permittivity and Born charges with their ground state (12 atoms, 36 k-points, further k-points of its own for the field's response): 35 s on 16 vCPUs (AMD EPYC).", "r²SCAN single point with Berry-phase polarisation, 9 runs (12 atoms, 4×4×4 k-mesh): 31 to 49 s each on 4 vCPUs (AMD EPYC), summing to 6.0 min.", "Together these used 33 vCPU-minutes."]}}